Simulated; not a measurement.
{"material": "RhBi", "space_group": "P6_3/mmc (194)", "method": "Plane-wave PAW DFT in our DFT code, on a perfect, fully ordered crystal, which may really be disordered, or stable only at another pressure or temperature. The main method, r²SCAN, relaxed it at 0 K within its space group, and searched its primitive cell for a lower electronic or magnetic state. Its Fermi surface is in r²SCAN, PBEsol, LAK (the meta-GGA of Lebeda, Aschebrock and Kümmel), HSE06 and r²SCAN with spin–orbit coupling, all from that structure and any moments, with no further search. Spin–orbit coupling is left out unless it's named. The interpolated bands were cut into sheets at a row of energies, for a thermal mean at 295 K, and Chambers's formula was summed over the electrons' semiclassical orbits on them, without magnetic breakdown. Except in any section on phonons, the scattering isn't calculated. Every state is assumed to have either the same mean free path λ or the same relaxation time, whose size then cancels from the weak-field Hall coefficient. In r²SCAN, PBEsol and HSE06 the sheets are the program's coarser ones, since the run with the usual ones failed. The Hall tensors for assumed scattering in r²SCAN, PBEsol and HSE06, at 295 K, and any bands' parts of them, come instead from further runs, in which our own code summed the weak-field limit of Chambers's formula over the sheets' triangles, with no orbits. Those sheets were cut at the usual accuracy, though in PBEsol and HSE06 without the program's optional refinement.", "definitions": "The Hall tensor R is that of E = (R B) × J, and is negative for electrons. Its mean is a third of its trace. The Hall density is 1/|eR|, from that mean, and counts the carriers only for a single round pocket. ρλ is the resistivity times an equal path, and its mean is that of the mean conductivity. The Hall mobility is the size of the mean R over the mean resistivity, so in an anisotropic metal it mixes directions. It's left out where the anisotropy is extreme, or puts it above the mobility for every choice of axes. The ballistic conductance is per area of the named plane. x lies along a, y in the plane of a and b, and z at right angles to both.", "tests": "Our tests, as shares of a Hall tensor's largest component (or of 0.5e-10 m³/C, if that is more), for assumed scattering: in the main method, finer meshes and sheets moved about 4,000 metals' tensors at 0 K by a median 0.3%, about one in 100 by over 10%, and the worst by 56%. Our own sum over the triangles stands in for the orbits where the usual sheets failed, where ρλ differs over tenfold between directions, or where the tensors at 0 and 295 K lie very far apart. In PBEsol, VASP with BoltzTraP2 repeated 131 cells of up to 8 atoms within a median 2.5% for equal paths and 5% for equal times, though a tenth were over about 20% off, and the worst 73%. The finer settings moved the mean transverse magnetoresistance at 100 T nm by a median 0.3% of itself and up to 20%, where it's over 0.001%. HSE06's k-mesh is twice as coarse as the others', and neither it nor the phonons' meshes were tested.", "lab_check": "Our Hall coefficients missed their lab check, which was fixed beforehand for equal paths. In 15 nonmagnetic compounds at room temperature, two of them silicides and none an aluminide, the main method's differed from the measured ones by a median 59%, with one sign wrong, and 5 of 14 elements' signs were wrong too. For equal times the compounds' differed by 57%, with no sign wrong. With the phonons' own scattering they differed by 39%, with no sign wrong, in the 14 that gave a value. Most of the measurements are of films or were read off figures, and three doubtful ones were left out. Other studies of three of our worst misses, which we looked for only afterwards, differ from those used by up to tenfold and lie nearer to ours, so these figures may overstate our errors up to twofold.", "series": ["The Bi–Rh system: Hall coefficients", "Crystals in P6_3/mmc with 2 Bi and 2 X in the primitive cell: Hall coefficients", "Crystals in P6_3/mmc with 2 Rh and 2 X in the primitive cell: Hall coefficients"], "doubts": ["Some of these results are doubtful; see the notes after them."], "with_the_phonons'_scattering": {"method": "The linearised Boltzmann equation was solved at 295 K, at each functional's own 0 K lattice and without spin–orbit coupling, with harmonic phonons and their couplings from density-functional perturbation theory. It leaves out thermal expansion, anharmonicity, defects and all other scattering. The mean free path is ρλ over the resistivity, averaged over three axes.", "no_result": {"r²SCAN": "Its harmonic phonons have imaginary modes, of up to 4.1i meV, beside which the scattering has no converged value.", "PBEsol": "Its harmonic phonons have imaginary modes, of up to 4.6i meV, beside which the scattering has no converged value.", "RPBE": "Its harmonic phonons have imaginary modes, of up to 4.2i meV, beside which the scattering has no converged value."}}, "Hall_coefficient_at_295_K_for_assumed_scattering_1e-10_m3_C": {"r²SCAN": {"equal_mean_free_paths": {"field along a": -0.25, "field along c": 0.352, "mean": -0.049}, "equal_relaxation_times": {"field along a": 0.385, "field along c": 1.07, "mean": 0.615}}, "PBEsol": {"equal_mean_free_paths": {"field along a": -0.12, "field along c": 0.389, "mean": 0.05}, "equal_relaxation_times": {"field along a": 0.384, "field along c": 1.09, "mean": 0.619}}, "LAK": {"equal_mean_free_paths": {"field along a": -0.161, "field along c": 0.319, "mean": -0.001}, "equal_relaxation_times": {"field along a": 0.5, "field along c": 1.12, "mean": 0.707}}, "HSE06": {"equal_mean_free_paths": {"field along a": 0.109, "field along c": 0.522, "mean": 0.246}, "equal_relaxation_times": {"field along a": 0.449, "field along c": 0.932, "mean": 0.61}}, "r²SCAN with spin–orbit coupling": {"equal_mean_free_paths": {"field along a": 0.104, "field along c": -0.259, "mean": -0.017}, "equal_relaxation_times": {"field along a": 0.706, "field along c": -0.05, "mean": 0.454}}}, "its_mean_for_equal_paths": {"sign": "It's within 0.05e-10 m³/C of zero in at least one method, so its sign is unsure.", "range_across_methods_1e-10_m3_C": 0.295, "as_percent_of_their_mean_size": 410.0}, "from_that_mean": {"PBEsol": {"sign": "as of holes", "Hall_density_1e22_per_cm3": 125.0, "Hall_density_per_atom": 26.2, "Hall_mobility_for_each_nm_of_path_cm2_V_s": 0.0547}, "HSE06": {"sign": "as of holes", "Hall_density_1e22_per_cm3": 25.3, "Hall_density_per_atom": 5.33, "Hall_mobility_for_each_nm_of_path_cm2_V_s": 0.251}}, "by_band_in_r²SCAN_for_equal_paths": {"about": "The bands near the Fermi level, upwards in energy, but for those with next to no part. Two that a screw axis sticks together on a face of the zone count as one.", "bands": [{"percent_of_the_conductivity": 48.7, "part_of_the_mean_Hall_coefficient_1e-10_m3_C": 0.245}, {"percent_of_the_conductivity": 51.3, "part_of_the_mean_Hall_coefficient_1e-10_m3_C": -0.295}]}, "magnetoresistance": {"about": "The rise of the resistivity in a field, in % and to no finer than 0.001, for equal paths. It depends only on the field times the path. A mean is over fields and currents along x, y and z. These values have no lab check.", "transverse_mean": {"r²SCAN": {"100 T nm": 1.1, "1000 T nm": 26.0}, "PBEsol": {"100 T nm": 1.1, "1000 T nm": 27.0}, "LAK": {"100 T nm": 1.1, "1000 T nm": 25.0}, "HSE06": {"100 T nm": 1.1, "1000 T nm": 23.0}, "r²SCAN with spin–orbit coupling": {"100 T nm": 1.0, "1000 T nm": 30.0}}, "longitudinal_mean": {"r²SCAN": {"100 T nm": 0.85, "1000 T nm": 13.0}, "PBEsol": {"100 T nm": 0.9, "1000 T nm": 14.0}, "LAK": {"100 T nm": 0.8, "1000 T nm": 13.0}, "HSE06": {"100 T nm": 0.92, "1000 T nm": 14.0}, "r²SCAN with spin–orbit coupling": {"100 T nm": 0.33, "1000 T nm": 10.0}}, "in_r²SCAN_at_100_T_nm": {"field along x": {"current along x": 0.59, "current along y": 0.59, "current along z": 1.5}, "field along y": {"current along x": 0.62, "current along y": 0.57, "current along z": 1.4}, "field along z": {"current along x": 1.2, "current along y": 1.2, "current along z": 1.4}}}, "Fermi_surface": {"r²SCAN": {"rho_lambda_1e-16_ohm_m2": {"along a": 8.44, "along c": 12.0, "mean": 9.36}, "mean_speed_1e5_m_s": 7.9, "ballistic_conductance_1e15_S_m2": {"(0001)": 0.744, "(10-10)": 0.869, "(11-20)": 0.856, "(10-11)": 0.808}}, "PBEsol": {"rho_lambda_1e-16_ohm_m2": {"along a": 8.41, "along c": 11.1, "mean": 9.14}, "mean_speed_1e5_m_s": 7.21, "ballistic_conductance_1e15_S_m2": {"(0001)": 0.781, "(10-10)": 0.875, "(11-20)": 0.866, "(10-11)": 0.826}}, "LAK": {"rho_lambda_1e-16_ohm_m2": {"along a": 8.5, "along c": 12.5, "mean": 9.52}, "mean_speed_1e5_m_s": 8.16, "ballistic_conductance_1e15_S_m2": {"(0001)": 0.723, "(10-10)": 0.861, "(11-20)": 0.847, "(10-11)": 0.795}}, "HSE06": {"rho_lambda_1e-16_ohm_m2": {"along a": 8.54, "along c": 14.0, "mean": 9.82}, "mean_speed_1e5_m_s": 9.92, "ballistic_conductance_1e15_S_m2": {"(0001)": 0.679, "(10-10)": 0.85, "(11-20)": 0.834, "(10-11)": 0.774}}, "r²SCAN with spin–orbit coupling": {"rho_lambda_1e-16_ohm_m2": {"along a": 9.08, "along c": 12.6, "mean": 10.0}, "mean_speed_1e5_m_s": 6.79, "ballistic_conductance_1e15_S_m2": {"(0001)": 0.684, "(10-10)": 0.804, "(11-20)": 0.794, "(10-11)": 0.757}}}, "at_0_K": {"Hall_coefficient_1e-10_m3_C": {"r²SCAN": {"equal_mean_free_paths": {"field along a": -0.29, "field along c": 0.502, "mean": -0.026}, "equal_relaxation_times": {"field along a": 0.368, "field along c": 1.09, "mean": 0.609}}}, "largest_change_of_a_component_with_finer_meshes_and_sheets_in_r²SCAN": {"equal_mean_free_paths": {"1e-10_m3_C": 0.001, "percent_of_the_largest_component": 0.1}, "equal_relaxation_times": {"1e-10_m3_C": 0.002, "percent_of_the_largest_component": 0.2}}}, "copper_calculated_likewise": {"Hall_coefficient_at_295_K_1e-10_m3_C": {"with_the_phonons'_scattering": {"r²SCAN": -0.399, "PBEsol": -0.389, "RPBE": -0.477}, "equal_mean_free_paths": {"r²SCAN": -0.357, "PBEsol": -0.358, "LAK": -0.35, "HSE06": -0.375}, "equal_relaxation_times": {"r²SCAN": -0.452, "PBEsol": -0.453, "LAK": -0.444, "HSE06": -0.472}}, "transverse_magnetoresistance_at_100_T_nm_percent": {"r²SCAN": 0.027, "PBEsol": 0.027, "LAK": 0.027, "HSE06": 0.028}}, "structure_in_r²SCAN": {"conventional_cell": {"lengths_A": [4.1305, 4.1305, 5.6921], "angles_deg": [90.0, 90.0, 120.0]}, "primitive_vectors_A": [[4.1305, 0.0, 0.0], [-2.0652, 3.5771, 0.0], [0.0, 0.0, 5.6921]], "fractional_sites": [["Rh", 0.0, 0.0, 0.0], ["Rh", 0.0, 0.0, 0.5], ["Bi", 0.3333, 0.6667, 0.25], ["Bi", 0.6667, 0.3333, 0.75]]}, "notes_on_the_results": {"doubts": ["In HSE06 the program warned of a possible lower state, with a gap or unpaired spins, though true metals can get that warning too. None was searched for.", "Its lattice has imaginary harmonic phonons at 295 K in r²SCAN, PBEsol and RPBE, of up to 4.6i meV. Whether the real crystal keeps this structure wasn't calculated.", "The mean Hall coefficient's sign depends on the scattering: r²SCAN's for equal paths is the opposite of that for equal times, and so may be wrong.", "In r²SCAN its bands' parts of the mean Hall coefficient for equal paths nearly cancel, so unequal scattering could change even its sign."]}, "run_times": ["r²SCAN relaxation of the crystal, with a search for lower electronic states, in our DFT code (4 atoms): 23 s on 32 vCPUs (AMD EPYC).", "r²SCAN Fermi sheets at 295 K, with their orbits in a magnetic field, in our DFT code, in which at least one calculation stopped for want of memory: 20 s on 16 vCPUs (AMD EPYC 9755).", "r²SCAN Fermi sheets at 295 K, with their orbits in a magnetic field, in our DFT code (4 atoms): 31 s on 16 vCPUs (AMD EPYC).", "r²SCAN Fermi sheets at 0 K, with their orbits in a magnetic field, in our DFT code, 2 runs (4 atoms): 26 to 38 s each on 16 vCPUs (AMD EPYC, Intel Xeon).", "PBEsol Fermi sheets at 295 K, with their orbits in a magnetic field, in our DFT code, in which at least one calculation stopped for want of memory: 25 s on 16 vCPUs (Intel Xeon).", "PBEsol Fermi sheets at 295 K, with their orbits in a magnetic field, in our DFT code (4 atoms): 30 s on 16 vCPUs (AMD EPYC 9755).", "LAK Fermi sheets at 295 K, with their orbits in a magnetic field, in our DFT code (4 atoms): 167 s on 16 vCPUs (Intel Xeon).", "HSE06 Fermi sheets at 295 K, with their orbits in a magnetic field, in our DFT code, in which at least one calculation stopped for want of memory: 81 s on 16 vCPUs (Intel Xeon).", "HSE06 Fermi sheets at 295 K, with their orbits in a magnetic field, in our DFT code (4 atoms): 20 s on 16 vCPUs (AMD EPYC 9R45).", "r²SCAN with spin–orbit coupling Fermi sheets at 295 K, with their orbits in a magnetic field, in our DFT code (4 atoms): 185 s on 16 vCPUs (AMD EPYC 9755).", "r²SCAN phonons and their Hall coefficient, in our DFT code (4 atoms): 683 s on 32 vCPUs (Intel Xeon).", "PBEsol relaxation of the crystal, with a search for lower electronic states, in our DFT code (4 atoms): 45 s on 32 vCPUs (Intel Xeon).", "PBEsol phonons and their Hall coefficient, in our DFT code (4 atoms): 517 s on 32 vCPUs (Intel Xeon).", "RPBE relaxation of the crystal, with a search for lower electronic states, in our DFT code (4 atoms): 29 s on 32 vCPUs (Intel Xeon).", "RPBE phonons and their Hall coefficient, in our DFT code (4 atoms): 966 s on 32 vCPUs (AMD EPYC 9755).", "r²SCAN Fermi sheets at 295 K, for the sum over their triangles, in our DFT code (4 atoms): 158 s on 16 vCPUs (AMD EPYC).", "PBEsol Fermi sheets at 295 K, for the sum over their triangles, in our DFT code (4 atoms): 42 s on 16 vCPUs (Intel Xeon).", "HSE06 Fermi sheets at 295 K, for the sum over their triangles, in our DFT code (4 atoms): 21 s on 16 vCPUs (AMD EPYC)."]}